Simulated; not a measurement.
{"fragment": "Ti(CH2)(CH3)Cp2", "formula": "TiC12H15", "abbreviations": {"Cp": "cyclopentadienyl, C5H5"}, "face": "Al₃Ti(110)", "about": "Part of a network of reactions for the thermal atomic layer deposition of Al3Ti on itself. The slab was cut from the crystal at rev-vdW-DF2's lattice (a = 3.833, c = 8.610 Å), and is 8.1 Å thick, with its lowest 57% of atoms held and Al outermost. In rev-vdW-DF2 it had the lowest surface energy of 23 endings of 9 low-index faces that aren't polar, each in its smallest cell, at chemical potentials midway between those of the film's equilibria with its two neighbouring solids. In rev-vdW-DF2's tests of this slab with Cl, CO and an adatom, a finer k-mesh than the energies' moved an energy of adsorption by up to 0.03 eV (1.9%), a wider cell (where the site was the same) by 0.007 eV (0.5%), and more held layers by 0.07 eV (4.5%), where the percentages are of those energies' mean size.", "method": "Plane-wave PAW DFT. rev-vdW-DF2 made the structures and vibrations, from starts that learned potentials proposed, and r²SCAN+rVV10, optB88-vdW and RPBE are single points on those structures. optB88-vdW is close kin to rev-vdW-DF2, so their agreement shows little, and RPBE has no dispersion, so it binds large fragments too weakly. A star marks what is adsorbed. Each fragment is alone in its cell on a clean face, where a film that grows is crowded and rough. Energies are electronic, with no zero-point energy unless they say so. The slab is Al88Ti24, with its lowest 64 atoms held, in a cell of 1.87 nm² by 27.5 Å, with a dipole correction. Its k-mesh is 2×2 shifted for structures and 2×2 shifted for energies, which are extrapolated from a Gaussian smearing of 0.2 eV. Each energy had a search for lower electronic states. rev-vdW-DF2's also tested for a magnet, and the other methods have spin only where it found one. Free molecules and solids were relaxed in rev-vdW-DF2 too, in cells and meshes of their own, and each method has one cutoff for them and the slab. Atoms count as bonded within 1.22 times the sum of their covalent radii plus 0.1 Å, and hollows of different stacking aren't told apart. Wavenumbers are with the slab held still, so by the reduced mass the stretch of a bond to one of its atoms is too low, by up to about half where that atom is much the lighter.", "search": "The learned potential PET-MAD relaxed 112 starts, which were made by docking it at random sites. It then tried 96 changes to the lowest. Another learned potential relaxed 144 more starts. DFT relaxed 4 of the proposed structures.", "known_errors": ["Against 9 binding energies of H, O and small molecules on Ru, Rh and Ir, derived from measurements, the mean absolute error was 0.33 eV (29% of the mean size) in rev-vdW-DF2, 0.49 (43%) in r²SCAN+rVV10, 0.33 (29%) in optB88-vdW and 0.29 (25%) in RPBE. In rev-vdW-DF2, all of them were too strong. RPBE's error is mostly that of NH₃ and two alkanes, which it binds too weakly or not at all. In rev-vdW-DF2, 7 differences between them of over 0.2 eV (0.61 on average) were 25% off, and 100% had the right sign. So rev-vdW-DF2 missed our pass mark (0.2 eV and 25%, with differences under 50% off and 85% right in sign). Trends between faces are barely tested. No measured case had a halogen, a precursor or a large ligand, or was on Mo or a compound.", "In all 26 whole reactions that were checked against tabulated enthalpies (of metal halides, carbonyls and RuO₄), all four methods put the way from the gaseous precursor to the film too far uphill, by a mean 1.6 to 1.9 eV a molecule (47% to 57% of the mean size). Their spread doesn't show this error, and how it's shared among the steps is unknown.", "A random 75 early fragments were searched again, about three times as hard and from another seed. In rev-vdW-DF2 that found a state over 0.1 eV lower (3% of a mean formation energy) in 6 of them, by at most 0.8 eV. The larger ones among them had had about 50 to 65 starts on PET-MAD, where later ones have 112."], "first_starts_that_became_something_else_on_PET-MAD": {"Ti(cyclo[CH(CH2)CHCHCHCH])(CH3)(Cp)*": 25, "Ti(CH3)Cp2* + CH2*": 15, "Ti(C2H5)Cp2*": 9, "Ti(CH2)Cp2* + CH3*": 9, "others": 1}, "formation_energy_eV": {"reaction": "Ti(solid) + 12 CH4(g) → Ti(CH2)(CH3)Cp2* + 16.5 H2(g)", "rev-vdW-DF2": 10.73, "r²SCAN+rVV10": 12.0, "optB88-vdW": 10.49, "RPBE": 13.95, "range": "3.46 eV, 29% of their mean size (1.51 eV without RPBE)", "signs": "agree"}, "in_rev-vdW-DF2": {"bonded": "C to 2 Al", "bonds_to_the_slab_Å": {"C2–Al(s)": [2.02, 2.12]}, "own_bonds_Å": {"Ti1–C2": 2.31, "Ti1–C5": 2.22, "Ti1–C9": 2.38, "Ti1–C11": 2.4, "C9–C11": 1.41, "Ti1–C13": 2.41, "C11–C13": 1.42, "Ti1–C15": 2.4, "C13–C15": 1.41, "Ti1–C17": 2.37, "C9–C17": 1.42, "C15–C17": 1.42, "Ti1–C19": 2.4, "Ti1–C21": 2.4, "C19–C21": 1.41, "Ti1–C23": 2.38, "C21–C23": 1.42, "Ti1–C25": 2.41, "C23–C25": 1.42, "Ti1–C27": 2.41, "C19–C27": 1.43, "C25–C27": 1.41}, "bader_charge_e": -1.07, "bader_charges_e": {"Ti1": 1.67, "C2": -1.45, "C5": -0.35, "C9": -0.14, "C11": -0.11, "C13": -0.13, "C15": -0.14, "C17": -0.15, "C19": -0.17, "C21": -0.12, "C23": -0.14, "C25": -0.1, "C27": -0.15}, "work_function_eV": {"clean": 4.31, "with_it": 3.67}, "largest_move_of_a_slab_atom_Å": 0.18, "wavenumbers_cm-1": "39 44 48 53 66 88 102 128 197 201 229 241 254 274 284 305 327 342 384 409 438 472 507 589 592 596 599 609 697 756 794 802 805 809 816 822 830 831 832 834 837 896 904 905 917 1005 1007 1016 1017 1051 1053 1060 1061 1132 1133 1141 1243 1249 1252 1364 1369 1370 1372 1408 1415 1428 1429 1434 1436 2767 2841 2910 2986 3004 3088 3094 3105 3117 3130 3133 3143 3150 3159 3164", "poses_and_their_eV_above_it_on_the_structures_mesh": [["C to 2 Al", 0.0], ["Ti to 1 Al; C to 2 Al; C to 1 Al", 0.11]], "structure_Å": "Ti1 0.00 0.00 3.43; C2 0.39 -0.73 1.27; H3 -0.26 -1.63 1.29; H4 1.29 -0.95 1.91; C5 1.10 -1.81 4.08; H6 0.54 -2.71 3.77; H7 2.11 -1.87 3.63; H8 1.23 -1.83 5.17; C9 -1.78 0.19 4.99; H10 -1.64 0.74 5.91; C11 -1.56 -1.19 4.80; H12 -1.20 -1.89 5.56; C13 -1.88 -1.51 3.46; H14 -1.78 -2.49 2.99; C15 -2.30 -0.32 2.81; H16 -2.60 -0.23 1.77; C17 -2.23 0.74 3.75; H18 -2.49 1.77 3.55; C19 0.82 2.22 3.01; H20 0.42 2.81 2.19; C21 0.34 2.20 4.33; H22 -0.50 2.77 4.71; C23 1.14 1.29 5.08; H24 1.01 1.04 6.13; C25 2.14 0.77 4.22; H26 2.92 0.07 4.50; C27 1.94 1.34 2.94; H28 2.54 1.14 2.05; Al(s) 2.01 -1.05 -0.06; Al(s) -0.21 0.80 0.10"}, "run_times": ["a search for a fragment's poses with the learned potential PET-MAD (140 atoms): 1,393 s on 16 vCPUs (Intel Xeon).", "relaxations with a learned potential, and not DFT (140 atoms): 31 s on one shared H100.", "rev-vdW-DF2 relaxation of a slab, 5 runs (112 to 140 atoms): 39 to 1,061 s each on 16 vCPUs (AMD EPYC, Intel Xeon).", "rev-vdW-DF2 single point on a slab, with a search for lower electronic states, 3 runs (112 to 140 atoms): 21 to 556 s each on 16 vCPUs (AMD EPYC, Intel Xeon).", "r²SCAN+rVV10 single point on a slab, with a search for lower electronic states, 2 runs (112 to 140 atoms): 121 to 288 s each on 16 vCPUs (AMD EPYC, Intel Xeon).", "optB88-vdW single point on a slab, with a search for lower electronic states, 2 runs (112 to 140 atoms): 41 to 91 s each on 16 vCPUs (AMD EPYC, Intel Xeon).", "RPBE single point on a slab, with a search for lower electronic states, 2 runs (112 to 140 atoms): 27 to 36 s each on 16 vCPUs (AMD EPYC).", "rev-vdW-DF2 force constants of an adsorbate by finite differences in the DFT code, 5 runs (140 atoms): 819 to 1,341 s each on 16 vCPUs (AMD EPYC, Intel Xeon)."]}